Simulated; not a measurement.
{"formula": "HfSnO3", "space_group": "R-3", "property": "infrared spectrum", "method": {"name": "r²SCAN+rVV10, from the harmonic vibrations at Γ and the Born charges, with the response to a field in r²SCAN", "program": "dft", "known_error": "In our tests of r²SCAN on 200 measured infrared and Raman lines of 41 crystals, half of the frequencies were within 1.6% and nine in ten within 7%, soft ones worst, but no intensity was compared with a measurement."}, "notes": ["By symmetry, the optical modes are 5Ag + 5Eg, seen in Raman spectra alone; and 4Au + 4Eu, seen in infrared spectra alone.", "Only a few kinds of bond are examined in naming a mode's motion, so it may also stretch others.", "The lines are at their harmonic, transverse frequencies. Stability away from Γ wasn't calculated. Intensities are areas, averaged over directions and for a mole of the formula as it's written. A relative one has the largest as 100, and is null where symmetry forbids the line. Brackets give the direction of the field that is absorbed. Only the main shares of the kinetic energy are given.", "The values leave out spin–orbit coupling.", "The remaining notes are on the crystal's structure and ground state.", "The gap in r²SCAN+rVV10 is typically 20 to 30% too narrow, by our tests."], "caution": "Some of these results are doubtful; see the notes after them.", "values": {"infrared_active_lines": 8, "strongest_line_cm-1": 415, "its_intensity_km_per_mol": 2053, "total_intensity_km_per_mol": 5420, "highest_polar_longitudinal_frequency_cm-1": 668, "lines": [{"frequency_cm-1": 75, "symmetry": "Ag", "relative_intensity": null, "raman_active": true, "kinetic_energy": "Hf 98%"}, {"frequency_cm-1": 118, "symmetry": "Eg", "relative_intensity": null, "raman_active": true, "kinetic_energy": "Sn 94%"}, {"frequency_cm-1": 158, "symmetry": "Eu (⊥ c)", "relative_intensity": 0, "raman_active": false, "kinetic_energy": "Sn 64%, Hf 34%"}, {"frequency_cm-1": 162, "symmetry": "Ag", "relative_intensity": null, "raman_active": true, "kinetic_energy": "Sn 98%"}, {"frequency_cm-1": 168, "symmetry": "Au (∥ c)", "relative_intensity": 3, "raman_active": false, "kinetic_energy": "Sn 60%, Hf 21%, O 19%"}, {"frequency_cm-1": 190, "symmetry": "Eg", "relative_intensity": null, "raman_active": true, "kinetic_energy": "O 62%, Hf 38%"}, {"frequency_cm-1": 250, "symmetry": "Eg", "relative_intensity": null, "raman_active": true, "kinetic_energy": "Hf 58%, O 37%"}, {"frequency_cm-1": 252, "symmetry": "Eu (⊥ c)", "relative_intensity": 88, "raman_active": false, "kinetic_energy": "O 88%"}, {"frequency_cm-1": 288, "symmetry": "Au (∥ c)", "relative_intensity": 0, "raman_active": false, "kinetic_energy": "O 76%, Hf 19%"}, {"frequency_cm-1": 346, "symmetry": "Ag", "relative_intensity": null, "raman_active": true, "kinetic_energy": "O 100%"}, {"frequency_cm-1": 415, "symmetry": "Eu (⊥ c)", "relative_intensity": 100, "raman_active": false, "kinetic_energy": "O 96%", "motion": "stretches Hf–O"}, {"frequency_cm-1": 430, "symmetry": "Ag", "relative_intensity": null, "raman_active": true, "kinetic_energy": "O 98%", "motion": "stretches Hf–O"}, {"frequency_cm-1": 479, "symmetry": "Eg", "relative_intensity": null, "raman_active": true, "kinetic_energy": "O 99%", "motion": "stretches Hf–O"}, {"frequency_cm-1": 484, "symmetry": "Eu (⊥ c)", "relative_intensity": 11, "raman_active": false, "kinetic_energy": "O 100%", "motion": "stretches Hf–O and Sn–O"}, {"frequency_cm-1": 505, "symmetry": "Au (∥ c)", "relative_intensity": 61, "raman_active": false, "kinetic_energy": "O 91%", "motion": "stretches Hf–O and Sn–O"}, {"frequency_cm-1": 521, "symmetry": "Eg", "relative_intensity": null, "raman_active": true, "kinetic_energy": "O 99%", "motion": "stretches Sn–O and Hf–O"}, {"frequency_cm-1": 629, "symmetry": "Au (∥ c)", "relative_intensity": 0, "raman_active": false, "kinetic_energy": "O 100%", "motion": "stretches Hf–O"}, {"frequency_cm-1": 691, "symmetry": "Ag", "relative_intensity": null, "raman_active": true, "kinetic_energy": "O 98%", "motion": "stretches Sn–O and Hf–O"}]}, "structure": {"cell": {"a": 5.376, "c": 20.384}, "sites": [["Hf", "6c", 0, 0, 0.1674], ["Sn", "6c", 0, 0, 0.3921], ["O", "18f", 0.0014, 0.3442, 0.5539]], "relaxed_in": "r²SCAN+rVV10", "starting_structure": "a calculated one from the Materials Project"}, "ground_state": {"method": "r²SCAN+rVV10", "program": "dft", "energy_above_hull_meV_per_atom": 149, "magnetic_order": "none"}, "notes_on_the_results": {"notes": ["The second strongest line, at 252 cm⁻¹, is 88% as strong as the strongest, so a small error could make them change places.", "The Born charges, as means over directions and each element's atoms, are 5.25 for Hf, 2.78 for Sn and −2.68 for O. A line's dipole needn't follow from the mean Born charges, since their principal values run from 3.74 to 6.01 for Hf and from −4.09 to −1.12 for O.", "The remaining notes are on the crystal's structure and ground state.", "Learned potentials relaxed some other structures of this formula and put them higher, and DFT didn't calculate them, so one may still be lower."]}, "run_times": {"this_property": ["r²SCAN+rVV10 finite-difference Γ-point phonons with their ground state (10 atoms, 81 k-points): 36 s on 16 vCPUs (AMD EPYC).", "r²SCAN DFPT permittivity and Born charges with their ground state (10 atoms, 81 k-points, further k-points of its own for the field's response): 10 s on 16 vCPUs (AMD EPYC).", "Together these used 12 vCPU-minutes."]}}